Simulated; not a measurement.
{"series": "Core levels after adsorption of compounds of Ga on Ru(0001), with a full layer of H in fcc hollows", "what_changes": "the ligands", "about": "These values are gathered from the members' own records, and the series may have further members that aren't given here. A pair of members is compared in the methods that have both. The methods disagree on it if two put it in opposite orders, each by more than any stated margin, and it's otherwise too close to tell if one is within that margin. Signs are counted likewise. A percentage is null where the mean size is within the margin. Agreement between methods doesn't show that they're right.", "quantities": [{"quantity": "Ga 2p3/2 binding energy from the Fermi level, in eV", "methods_and_checks": ["Plane-wave PAW DFT in VASP 6.6.1, as the difference of total energies with and without a core hole, corrected on a surface for the hole's periodic images. Each functional takes the same structure, which r²SCAN+rVV10 in our DFT code relaxed, mostly from a learned potential's proposal. Each element's binding energies are tied to one measured line, so the functionals' agreement on their size shows little, and it's their changes between members that test them. The runs have a frozen core, and on our test molecules r²SCAN's 2p shifts of Al, Si, P and S were on average 6 to 7% larger than all-electron PySCF's, by up to 0.6 eV, and some metals' were off by as large a share or more. A small shift whose initial- and final-state parts nearly cancel can be off by a larger one. A member with unlike atoms of an element gives the sort that its note names. Unless the quantity names an element, that atom can be of another element from one member to the next, as the one that binds comes first. Outside metals each face has its own zero, its vacuum level, so a change of binding energy between faces includes that of their potentials, and spectra wouldn't show it as it stands. Members can differ in their site and coverage, and their own records have the known errors."], "members": [{"member": "GaCl3", "note": "2p3/2 of Ga in GaCl3, bonded to 3 Cl, and to Ru of the surface; its sort is unchecked against measurements", "r²SCAN": 1116.81, "RPBE": 1116.72, "PBEsol": 1116.67}, {"member": "GaEt3", "note": "2p3/2 of Ga in GaEt3 (which has no bond to the surface), bonded to 3 C; its own record has a doubt; its sort is unchecked against measurements", "r²SCAN": 1116.21, "RPBE": 1116.16, "PBEsol": 1116.06}], "agreement": {"margin": 0.1, "all methods": {"on_each_member's_sign": {"agree": 2, "disagree": 0}, "on_each_pair's_order": {"agree": 1, "disagree": 0}}, "RPBE against r²SCAN": {"on_each_member's_sign": {"agree": 2, "disagree": 0}, "on_each_pair's_order": {"agree": 1, "disagree": 0}, "mean_difference": -0.07, "mean_absolute_difference_as_percent_of_the_mean_size": 0.0, "mean_absolute_difference_in_changes_between_members_as_percent_of_their_mean_size": 6.7}, "PBEsol against r²SCAN": {"on_each_member's_sign": {"agree": 2, "disagree": 0}, "on_each_pair's_order": {"agree": 1, "disagree": 0}, "mean_difference": -0.145, "mean_absolute_difference_as_percent_of_the_mean_size": 0.0, "mean_absolute_difference_in_changes_between_members_as_percent_of_their_mean_size": 1.7}}}]}